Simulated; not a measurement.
{"formula": "Pr4MgCo", "space_group": "F-43m", "property": "electric field gradients and quadrupole couplings", "method": {"name": "r²SCAN", "program": "our DFT code", "known_error": "In our tests on 74 crystals, none a known magnet or with a U, 83 quadrupole couplings lay typically 10% from the measured ones, but small ones can be far off, and in four salts with nearly degenerate d orbitals Fe's Mössbauer splittings were mostly 1.6 to 3 times too large."}, "notes": ["The gradients are for atoms at rest. Vzz is the tensor's principal value of largest size. A coupling is the size of eQVzz/h, for the isotope's tabulated quadrupole moment Q (Stone, IAEA, INDC(NDS)-0833, 2021). A site's number counts its element's sites in the structure's order.", "In our tests on five metals of lanthanides with 4f in the core, each relaxed in both codes, our DFT code's and VASP's gradients at atoms other than the lanthanide and Pt differed by up to a quarter, and small ones and their asymmetries by more.", "Any hyperfine field from the 4f moments of Pr is left out.", "The remaining notes are on the crystal's structure and ground state.", "Pr is calculated as trivalent, with its 4f electrons held in the core, so their moment and levels are left out. Its PAW file is pslibrary's, regenerated with an added f projector that was set by agreement with VASP.", "r²SCAN puts the magnetic metals Cr, Fe and Co too low in energy beside many of their compounds, so one that has been made can seem unstable, most of all where that element is among its competing phases.", "r²SCAN can give a metal moments that are too large, or that the real one lacks, and can choose the wrong order."], "caution": "Some of these results are doubtful; see the notes after them.", "values": {"sites": {"Pr1": {"Vzz_1e21_V_per_m2": null}, "Pr2": {"Vzz_1e21_V_per_m2": null}, "Pr3": {"Vzz_1e21_V_per_m2": null}, "Mg": {"Vzz_1e21_V_per_m2": -0.1, "asymmetry": 0.16, "isotope": "25Mg", "quadrupole_coupling_size_MHz": 0.48, "highest_NQR_line_MHz": 0.143}, "Co": {"Vzz_1e21_V_per_m2": 3.93, "asymmetry": 0.05, "Vzz_axis": "along ⟨111⟩", "isotope": "59Co", "quadrupole_coupling_size_MHz": 39.9, "highest_NQR_line_MHz": 8.55}}}, "structure": {"cell": {"a": 14.115}, "sites": [["Pr", "16e", 0.0949, 0.0949, 0.0949], ["Pr", "24f", 0.3111, 0, 0], ["Pr", "24g", 0.562, 0.25, 0.25], ["Mg", "16e", 0.3279, 0.3279, 0.3279], ["Co", "16e", 0.8903, 0.8903, 0.8903]], "relaxed_in": "r²SCAN", "starting_structure": "a calculated one from the Materials Project"}, "ground_state": {"method": "r²SCAN", "program": "our DFT code", "energy_above_hull_meV_per_atom": 17, "magnetic_order_without_4f_moments": "antiferromagnetic"}, "notes_on_the_results": {"notes": ["In 10²¹ V/m², Vzz comes out as −7.25 (asymmetry 0.00) at Pr1, −1.32 (asymmetry 0.32) at Pr2 and +3.96 (asymmetry 0.85) at Pr3. That isn't given as a value, since the 4f electrons are frozen as a round shell, which leaves out their own gradient.", "Among the atoms of Co, Vzz lies along 4 different directions.", "By Löwdin's projections, Co's d orbitals hold 7.94 electrons, and dxy + dx²−y² − (dxz + dyz)/2 − dz² is −0.03, with z along the axis of Vzz. These counts move charge from anions to cations, so they compare only between sites with like neighbours, and to about 0.03 electron. A positive imbalance makes Vzz more positive, but uneven p orbitals, which aren't counted, often outweigh it.", "At Mg, a coarser mesh of k-points may change the gradient by up to a quarter, or by 0.04 × 10²¹ V/m² where it is small.", "The gradients are those of the magnetic state, whose order, uneven filling of the orbitals or slight distortion can give a site a gradient or an asymmetry that the structure's symmetry forbids. Where it makes a site's atoms differ, the largest is given. Vzz runs from −1.32 to −1.27 at Pr2 and from −3.96 to +3.96 at Pr3. An NQR line leaves out the hyperfine field of that order, which would split it.", "Where the asymmetry is near 1, Vzz's sign and axis say little."]}, "run_times": {"this_property": ["Our DFT code, r²SCAN single point with electric field gradients, 2 runs (24 atoms, spin-polarised): 5.8 min (5×5×5 k-mesh) and 10 min (7×7×7 k-mesh) on 16 vCPUs (AMD EPYC).", "Our DFT code, r²SCAN single point (24 atoms, 5×5×5 k-mesh, spin-polarised): 5.7 min on 16 vCPUs (AMD EPYC).", "Together these used 5.8 vCPU-hours."]}}